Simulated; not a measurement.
{"formula": "Sc5CAs2", "space_group": "Pbam", "property": "relaxed structure and formation energy", "method": {"name": "r²SCAN", "program": "dft", "known_error": "On compounds other than oxides and halides in our tests, it missed measured formation enthalpies by 0.06 eV per atom and volumes by 1.6% on average. Its competing phases and elements may have used any of our builds. Put on one zero, their energies agreed within 0.13 meV per atom in nine of ten, but about one magnetic run in fifty ended in another state."}, "notes": ["A learned potential took the relaxation's first steps, and DFT finished it. No distortion of lower symmetry was looked for, except any that an order of spins or orbitals brings, so the crystal may be unstable against one.", "The hull is built from a list of measured and predicted phases of these elements, in the same method. Most of those were relaxed by a learned potential and then loosely by DFT, which in a few left the potential's cell as it was.", "In our tests the cohesive energies of 22 transition metals missed by 0.4 eV per atom on average, and a compound carries its elements' errors in proportion.", "The states at the Fermi level are averaged over about 0.1 eV.", "A label such as Sc1 counts that element's sites, in the structure's order.", "Our list of phases has no other structure of this formula, so none was compared."], "values": {"formation_energy_eV_per_atom": -1.029, "energy_above_hull_meV_per_atom": 25, "cohesive_energy_eV_per_atom": 5.22, "band_gap_eV": 0.0, "states_at_fermi_level_per_eV_per_atom": 0.57, "unenhanced_sommerfeld_coefficient_mJ_per_K2_per_mol_of_atoms": 1.35, "density_g_per_cm3": 4.44, "volume_Å3_per_atom": 18.09, "magnetic_order": "none", "dimensions_of_bonding": 3, "is_polar": false, "nearest_neighbours_Å": {"Sc–C": 2.22, "Sc–As": 2.7}, "neighbours": {"Sc1": "4 As at 2.70 Å and 8 Sc (4 at 3.08, 2 at 3.38 and 2 at 3.41 Å)", "Sc2": "1 C at 2.22 Å, 4 As (2 at 2.81 and 2 at 2.83 Å) and 8 Sc at 3.22 to 3.51 Å", "Sc3": "2 C at 2.37 Å (104° apart), 3 As (1 at 2.87, 1 at 3.02 and 1 at 3.22 Å) and 9 Sc at 2.91 to 3.51 Å", "C": "6 Sc (2 at 2.22 and 4 at 2.37 Å)", "As": "9 Sc at 2.70 to 3.22 Å"}, "lowest_mixture_of_other_formulas": [{"formula": "Sc3CAs", "space_group": "Cmcm", "share_of_atoms": 0.625, "formation_energy_eV_per_atom": -1.022, "structure_is_from": "OQMD"}, {"formula": "Sc7As3", "space_group": "I4/mcm", "share_of_atoms": 0.208, "formation_energy_eV_per_atom": -0.996, "structure_is_from": "the Materials Project"}, {"formula": "Sc5As3", "space_group": "Pnma", "share_of_atoms": 0.167, "formation_energy_eV_per_atom": -1.244, "structure_is_from": "the Materials Project"}], "energy_above_that_mixture_meV_per_atom": 25}, "structure": {"cell": {"a": 7.336, "b": 10.535, "c": 3.744}, "sites": [["Sc", "2a", 0, 0, 0], ["Sc", "4g", 0.126, 0.3081, 0], ["Sc", "4h", 0.1784, 0.5608, 0.5], ["C", "2c", 0, 0.5, 0], ["As", "4h", 0.0863, 0.8253, 0.5]], "relaxed_in": "r²SCAN", "before_relaxation": {"source": "a calculated one from the Alexandria database", "space_group": "Pbam", "cell": {"a": 7.321, "b": 10.602, "c": 3.754}, "sites": [["Sc", "2a", 0, 0, 0], ["Sc", "4g", 0.1269, 0.3087, 0], ["Sc", "4h", 0.1791, 0.5606, 0.5], ["C", "2c", 0, 0.5, 0], ["As", "4h", 0.084, 0.8244, 0.5]]}}, "notes_on_the_results": {"notes": ["Through its 4 As, Sc1 shares edges with 10 Sc, and corners with 12 Sc (Sc–As–Sc 132 to 136°). Through its 1 C and 4 As, Sc2 shares edges with 12 Sc, and corners with 13 Sc (Sc–C/As–Sc 132 to 180°). Through its 2 C and 3 As, Sc3 shares edges with 10 Sc, and corners with 14 Sc (Sc–C/As–Sc 104 to 180°).", "The formation energy is relative to hcp Sc (ferromagnetic in r²SCAN, unlike the real metal; the moments lower that metal by about 40 meV per Sc atom), graphite and black As (not its usual form).", "No lower state came from starting with parallel spins. The first, coarse run had moments, which died in the relaxation."]}, "run_times": {"relaxation_and_ground_state": ["The learned potential PET-MAD, first guess at the structure, which DFT may not use (16 atoms): 12 s on 4 vCPUs (AMD EPYC).", "r²SCAN single point, 2 runs (16 atoms): 16 s (162 k-points, light settings) and 29 s (36 k-points, spin-polarised) on 4 vCPUs (AMD EPYC).", "r²SCAN single point, 3 runs (16 atoms): from 14 s (300 k-points) to 19 s (162 k-points, spin-polarised, light settings) on 16 vCPUs (AMD EPYC), summing to 51 s.", "r²SCAN relaxation, 2 runs (16 atoms, 144 k-points, spin-polarised, 6 steps): 41 to 47 s each on 16 vCPUs (AMD EPYC).", "r²SCAN single point with band energies (16 atoms, 162 k-points, bands at 167 k-points): 23 s on 16 vCPUs (AMD EPYC).", "Together these used 47 vCPU-minutes."]}}